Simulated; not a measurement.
{"formula": "Cu2ZnHfS4", "space_group": "I-42m", "property": "electric field gradients and quadrupole couplings", "method": {"name": "r²SCAN", "program": "dft", "known_error": "In our tests on 74 crystals, 83 quadrupole couplings of various elements lay typically 10% from the measured ones, and within 25% four times in five, though small ones can be far off."}, "notes": ["The gradients are for atoms at rest. Vzz is the tensor's principal value of largest size. A coupling is the size of eQVzz/h, for the isotope's tabulated quadrupole moment Q (Stone, IAEA, INDC(NDS)-0833, 2021).", "Spin–orbit coupling is left out, which can move the gradients at and beside Hf. In our tests it moved some heavy elements' by next to nothing, and Bi's in Bi₂Se₃ by over half.", "The remaining notes are on the crystal's structure and ground state.", "r²SCAN puts Cu's and Ag's filled d levels too high, so such a compound's gap is typically 0.6 to 1.1 eV too narrow, and can close."], "caution": "Some of these results are doubtful; see the notes after them.", "values": {"sites": {"Cu": {"Vzz_1e21_V_per_m2": -0.73, "asymmetry": 0.0, "Vzz_axis": "along c", "isotope": "63Cu", "quadrupole_coupling_size_MHz": 3.9, "highest_NQR_line_MHz": 1.95}, "Zn": {"Vzz_1e21_V_per_m2": 0.39, "asymmetry": 0.0, "isotope": "67Zn", "quadrupole_coupling_size_MHz": 1.14, "highest_NQR_line_MHz": 0.343}, "Hf": {"Vzz_1e21_V_per_m2": 6.35, "asymmetry": 0.0, "isotope": "177Hf", "quadrupole_coupling_size_MHz": 518, "highest_NQR_line_MHz": 111}, "S": {"Vzz_1e21_V_per_m2": -2.78, "asymmetry": 0.99, "isotope": "33S", "quadrupole_coupling_size_MHz": 4.67, "highest_NQR_line_MHz": 2.69}}}, "structure": {"cell": {"a": 5.451, "c": 10.617}, "sites": [["Cu", "4d", 0, 0.5, 0.25], ["Zn", "2a", 0, 0, 0], ["Hf", "2b", 0, 0, 0.5], ["S", "8i", 0.2445, 0.2445, 0.1306]], "relaxed_in": "r²SCAN", "starting_structure": "a calculated one from the Alexandria database"}, "ground_state": {"method": "r²SCAN", "program": "dft", "energy_above_hull_meV_per_atom": 69, "magnetic_order": "none"}, "notes_on_the_results": {"notes": ["By Löwdin's projections, Cu's d orbitals hold 9.79 electrons, and dxy + dx²−y² − (dxz + dyz)/2 − dz² is −0.03, with z along the axis of Vzz. These counts move charge from anions to cations, so they compare only between sites with like neighbours, and to about 0.03 electron. A positive imbalance makes Vzz more positive, but uneven p orbitals, which aren't counted, often outweigh it.", "Where the asymmetry is near 1, Vzz's sign and axis say little."]}, "run_times": {"this_property": ["r²SCAN single point with electric field gradients (8 atoms, 245 k-points): 13 s on 4 vCPUs (AMD EPYC).", "r²SCAN single point (8 atoms, 245 k-points): 13 s on 4 vCPUs (AMD EPYC).", "Together these used 1.7 vCPU-minutes."]}}